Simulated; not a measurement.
{"formula": "RbAgNpS3", "space_group": "Cmcm", "property": "refractive index and optical absorption", "method": {"name": "r²SCAN+rVV10 by independent particles, moved to HSE06's gap, without excitons, local fields, phonons or spin–orbit coupling", "program": "dft", "known_error": "We have no test on magnets, and in our tests on 54 other crystals with direct gaps over 1.2 eV, it missed the refractive index measured below the gap by 3% on average."}, "notes": ["Spin–orbit coupling, which is left out, splits a partly filled f shell, and may change the gap and this spectrum markedly.", "The onsets share the error of HSE06's gap. We have no test on such magnets, and in our tests on four magnetic dioxides of actinides HSE06 missed the measured gap by 0.3 eV on average.", "Coordinates of k are in the reciprocal axes of the conventional cell.", "The remaining notes are on the crystal's structure and ground state.", "A partly filled 5f shell has several states in r²SCAN, and a calculation can end in one that is up to 0.1 eV per atom above the lowest, with another gap and another ranking of the magnetic orders.", "The ground state's moments on neptunium are the spins alone, without the orbital moments that spin–orbit coupling brings. The real moments on neptunium, and their order, may be quite different, or they may vanish.", "r²SCAN puts the filled 5f levels of neptunium too high and the empty ones too low, so the real gap may be much wider than r²SCAN's.", "With spin–orbit coupling a gap in r²SCAN+rVV10 is usually too narrow, so it needn't be nearer the real one than the gap without.", "r²SCAN+rVV10 can choose the wrong magnetic order, or give one to a crystal that really has none."], "caution": "Some of these results are doubtful; see the notes after them.", "values": {"refractive_index_at_long_wavelengths": 2.4, "electronic_permittivity": 5.77, "refractive_index_at_589_nm": 2.82, "refractive_index_at_589_nm_by_polarisation": {"along a": 3.06, "along b": 2.33, "along c": 3.02}, "birefringence_at_long_wavelengths": 0.321, "birefringence_at_589_nm": 0.73, "abbe_number": null, "onset_of_direct_absorption_at_1_per_μm_eV": 2.07, "onset_above_band_gap_eV": 0.05, "onset_of_direct_absorption_at_10_per_μm_eV": 2.37, "direct_absorption_at_589_nm_per_μm": 2.2, "efficiency_of_an_ideal_solar_cell_0.5_μm_thick_by_direct_absorption_percent": 20.9}, "structure": {"cell": {"a": 4.092, "b": 14.33, "c": 10.448}, "sites": [["Rb", "4c", 0, 0.259, 0.25], ["Ag", "4c", 0, 0.5456, 0.25], ["Np", "4a", 0, 0, 0], ["S", "4c", 0, 0.9407, 0.25], ["S", "8f", 0, 0.3766, 0.5393]], "relaxed_in": "r²SCAN+rVV10", "starting_structure": "a calculated one from the Open Quantum Materials Database"}, "ground_state": {"method": "r²SCAN+rVV10", "program": "dft", "energy_above_hull_meV_per_atom": 0, "magnetic_order": "ferromagnetic", "kind_of_order_is_decided_in_this_method": false}, "notes_on_the_results": {"notes": ["Every transition is moved up by 1.08 eV, which makes the least direct gap 2.02 eV, as in HSE06. That is also its band gap.", "The transition across r²SCAN+rVV10's least direct gap, at the zone-boundary point k = (0.5, 0.5, 0), is forbidden or nearly so: its Kane energy 2|p|²/m is under 0.01 eV. The first transition at that point whose mean Kane energy is 1 eV or more lies 2.03 eV higher.", "Some polarisation reaches 1 per μm at 2.04 eV, and at 2.32 eV all of them do, a spread of 0.28 eV. By axis, it is first reached at 2.04 eV along a, 2.32 eV along b and 2.10 eV along c.", "Up to 9 eV, the mean ε₂, smoothed by 0.1 eV, has peaks of 2.7 at 2.5 eV, 5.3 at 4.9 eV and 5.5 at 6.0 eV.", "Light of 589 nm lies above the direct gap, so the index there is the real part of a complex one, which we haven't tested and which can change fast with the wavelength. The mean index doesn't rise from 656 nm to 486, where it is 2.63 and 2.59, so it has no Abbe number.", "Sunlight (AM1.5G) offers 14.1 mA/cm² above the band gap of 2.02 eV, of which a film 500 nm thick on a mirror, with no reflection at its front, absorbs 13.2. With only the radiative loss of a perfect absorber with that gap, a film's efficiency would be 20.9%. That is as uncertain as the absorption near the edge.", "The shift exceeds the gap that it corrects, so the strength of the absorption near the edge is uncertain. Where that absorption is strong, the index is uncertain too, even at long wavelengths. In a magnet one shift for all transitions is crude, and those within an ion's own shell, which colour many such crystals, are missing. With Np, spin–orbit coupling could lower the edge by anything from almost nothing to about 1.2 eV, and no value from this spectrum is corrected for that. If p, d or f levels of Np form a band edge, spin–orbit coupling mixes them, which can brighten a weak or forbidden transition, though not one that parity forbids, and can shrink the spread between polarisations. r²SCAN+rVV10 misplaces the f levels of Np, so the transitions from or to them are unreliable.", "The remaining notes are on the crystal's structure and ground state.", "The magnetic order is undecided, since the lowest states are too close to rank with confidence."]}, "run_times": {"this_property": ["HSE06 single point with band energies, 2 runs (12 atoms, 24 k-points, bands at 6 k-points, spin-polarised): 4.6 to 4.8 min each on 16 vCPUs (Intel Xeon).", "PBEsol+U single point, 2 runs (12 atoms, 10 k-points, spin-polarised): 13 to 27 s each on 4 vCPUs (Intel Xeon).", "PBEsol+U search for the lowest filling of the orbitals (12 atoms, 10 k-points, spin-polarised, light settings): 3.2 min on 4 vCPUs (Intel Xeon).", "r²SCAN+rVV10 single point with independent-particle optics, 2 runs (12 atoms, 144 k-points, spin-polarised): 3.6 min (1 k-point for the optics, 43 empty bands) and 6.4 min (80 empty bands, k·p interpolation between the k-points) on 16 vCPUs.", "Together these used 5.4 vCPU-hours."]}}